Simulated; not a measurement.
{"formula": "Ca5LaTl6", "space_group": "Cmmm", "property": "optical response and colour of a metal", "method": {"name": "r²SCAN", "program": "dft", "known_error": "In our tests on 21 metals, its reflectance near 633 nm missed the measured one by 4 percentage points in the median, but by 19 to 28 in copper, TiN and AuAl₂, and in an earlier test by 38 in VN."}, "notes": ["The spectrum is that of independent particles, without local fields or spin–orbit coupling. The free electrons' damping isn't calculated, but taken as 0.1 eV. The transitions between bands are smeared by 0.1 eV, and their lifetimes, which would smooth peaks and dips, are left out.", "A reflectance is a flat surface's at normal incidence, and the colour is that of its mirror reflection in daylight. They and ε are means over polarisations. The film is free-standing and has that mean ε, and the sunlight is AM1.5G. The sphere is far smaller than the wavelength, and a value for a range is a mean over photon energy.", "r²SCAN misplaces the f levels of La, so the transitions from or to them are unreliable.", "The lowest plasmon is taken as the first energy at which ε₁ rises through zero with an ε₂ under 2, or under 5 if that zero is sharp. The strongest peak of energy loss can lie far higher. Over 8 eV ε₁ often grazes zero, so the plasmon can be many eV wide, and another zero could have counted. Its energy hasn't been tested against measurement."], "values": {"unscreened_plasma_energy_of_free_electrons_eV": 4.89, "least_unscreened_plasma_energy_over_polarisations_eV": 4.26, "polarisation_of_plasmon_and_onset": "along b", "lowest_plasmon_eV": 10.54, "interband_onset_eV": null, "reflectance_percent": {"450 nm": 59, "550 nm": 57, "633 nm": 65, "650 nm": 66}, "permittivity_at_633_nm": {"ε1": -9.0, "ε2": 11}, "interband_ε2": {"0.5 eV": 72, "0.75 eV": 35, "1 eV": 26, "1.25 eV": 23, "1.5 eV": 18, "2 eV": 11, "3 eV": 7.3, "5 eV": 5.6}, "plasmonic_quality_−ε1/ε2_at_633_nm": 0.8, "colour_CIELAB": {"L*": 81, "a*": 4, "b*": 1, "C*": 4}, "sunlight_absorbed_by_an_opaque_piece_percent": 31, "daylight_through_a_10_nm_film_percent": 35, "width_of_hyperbolic_range_eV": 0.0, "absorption_of_a_small_sphere_in_water_um2_per_um3": {"400 to 700 nm": 25, "700 to 1350 nm": 4.9}, "mean_interband_ε2_from_800_to_2500_nm": 31}, "structure": {"cell": {"a": 5.491, "b": 16.494, "c": 7.738}, "sites": [["Ca", "2a", 0, 0, 0], ["Ca", "4i", 0, 0.3343, 0], ["Ca", "4j", 0, 0.3299, 0.5], ["La", "2d", 0, 0, 0.5], ["Tl", "4l", 0, 0.5, 0.2431], ["Tl", "8n", 0, 0.1679, 0.2423]], "relaxed_in": "r²SCAN", "starting_structure": "a calculated one from the Alexandria database"}, "ground_state": {"method": "r²SCAN", "program": "dft", "energy_above_hull_meV_per_atom": 0, "magnetic_order": "none"}, "notes_on_the_results": {"notes": ["The free electrons' plasma energy is 4.89 eV (5.1 along a, 5.3 along b and 4.3 along c). The plasmon is given for light polarised along b, where the crystal conducts best. With the transitions between bands, the lowest plasmon lies at 10.54 eV, where that polarisation's ε₁ rises through zero and ε₂, with the free electrons' part, is 0.33.", "Up to 8 eV, the mean ε₂ of the transitions between bands has local peaks of 5.8 at 4.8 eV and 2.7 at 7.5 eV. For light polarised along b, the ε₂ of the transitions between bands is already over 1 at 0.3 eV, the lowest energy that is looked at, so no onset is given. A clear window, in which it stays under 1 just above the plasmon, is looked for only where the plasmon lies under 5 eV.", "Between 0.5 and 5 eV, a small sphere of it in water absorbs with its most prominent peak at 4.12 eV, where its cross-section for each volume is 92 μm² per μm³ and ε is −2.5 + 4.2i for the polarisation that absorbs most. The sphere's plasmon needs ε₁ near −3.5 and a small ε₂."]}, "run_times": {"this_property": ["r²SCAN single point with independent-particle optics (12 atoms, 200 k-points, 100-point k-mesh for the optics, 204 bands, k·p interpolation between the k-points): 2.7 min on 4 vCPUs (Intel Xeon)."]}}